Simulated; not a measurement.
{"formula": "V4O7F5", "space_group": "P1", "property": "spontaneous polarisation and its reversal", "method": {"name": "r²SCAN+U (U = 1 eV on V), with a search for a non-polar structure from which the Berry phase could be followed, at 0 K", "program": "The DFT code, with our own scripts for that search", "known_error": "The error of these figures isn't known, since our tests against measurement counted no such run."}, "notes": ["Those differ slightly, which adds to the error of any difference between the runs, and can by itself fail a check.", "Of five far references that were found, DFT was given only the two that a learned potential, PET-OMat, chose after relaxing each itself. No value here is the potential's.", "References were sought only in the cell of the crystal's magnetic order. An antipolar order that needs a larger cell wasn't tried, and could lie far lower, even below the crystal.", "The search can miss a real ferroelectric, as in our tests it did NaNO₂, which reverses by turning its groups.", "The remaining notes are on the crystal's structure and ground state.", "r²SCAN+U can choose the wrong magnetic order, or give one to a crystal that really has none.", "A U can give moments to a compound with one d electron that really has none, as it does the metal SrVO₃, and VO₂, whose ions really pair."], "caution": "Some of these results are doubtful; see the notes after them.", "values": {"spontaneous_polarisation_μC_per_cm2": null, "switching_barrier_upper_bound_meV_per_atom": null, "polar_well_depth_upper_bound_meV_per_atom": null, "ideal_switching_field_upper_bound_MV_per_cm": null}, "structure": {"cell": {"a": 5.186, "b": 5.2, "c": 8.892, "alpha": 105.43, "beta": 90.92, "gamma": 119.62}, "sites": [["V", "1a", 0, 0, 0], ["V", "1a", 0.1694, 0.4792, 0.7597], ["V", "1a", 0.4871, 0.9895, 0.4956], ["V", "1a", 0.7583, 0.4908, 0.2599], ["O", "1a", 0.1111, 0.7479, 0.9415], ["O", "1a", 0.1046, 0.7447, 0.3668], ["O", "1a", 0.1527, 0.232, 0.8924], ["O", "1a", 0.6039, 0.7534, 0.4329], ["O", "1a", 0.6355, 0.2365, 0.3873], ["O", "1a", 0.8116, 0.2662, 0.6783], ["O", "1a", 0.8042, 0.2651, 0.1125], ["F", "1a", 0.2792, 0.7938, 0.6567], ["F", "1a", 0.2887, 0.2522, 0.1841], ["F", "1a", 0.3189, 0.2859, 0.609], ["F", "1a", 0.6209, 0.7589, 0.8707], ["F", "1a", 0.7494, 0.7547, 0.1523]], "relaxed_in": "r²SCAN+U (U = 1 eV on V)", "starting_structure": "a calculated one from the Materials Project"}, "ground_state": {"method": "r²SCAN+U", "program": "dft", "energy_above_hull_meV_per_atom": 11, "magnetic_order": "antiferromagnetic"}, "notes_on_the_results": {"notes": ["This run failed a check, so its figures are only in these notes, as calculated, and aren't given as values. The non-polar structure that was found is so distant that, without a firm path to it, it says little of the polar well.", "No polarisation or barrier is given. The reference is a non-polar structure halfway to the reversed crystal, but its moments aren't the crystal's. Each atom is taken straight to a nearby place of its kind in the reversed copy, so routes on which a group turns far, and most on which layers slide, aren't tried.", "Relaxed with its symmetry held, the reference has space group P-1, and came out 282 meV per atom above the crystal.", "With its own axes and origin, it has a = 4.472 Å, b = 5.187 Å, c = 8.761 Å, alpha = 92.01°, beta = 93.44° and gamma = 113.7°, with V at 1a (0, 0, 0), V at 1f (0.5, 0, 0.5), V at 2i (0.4586, 0.4669, 0.7257), O at 1b (0, 0, 0.5), O at 2i (0.2175, 0.2664, 0.8474), O at 2i (0.2558, 0.2669, 0.1728), O at 2i (0.3612, 0.7759, 0.3298), F at 1h (0.5, 0.5, 0.5), F at 2i (0.2437, 0.8093, 0.9915) and F at 2i (0.2489, 0.7005, 0.6496).", "The search found only far references, which take a large shear, or a shift of over 1.2 Å for some atom or 0.56 Å as a root mean square. A real crystal may well not switch by so long a route.", "With a U this crystal's electrons have several states, which weren't searched again in the reference. That could therefore lie lower, so its energy, the well's depth and the field aren't given as values. Where a reference slides back into the crystal, it is relaxed again from a symmetric filling of the orbitals, which can leave it tens of meV per atom too high.", "The remaining notes are on the crystal's structure and ground state.", "Started from a learned potential's guess instead, DFT relaxes the crystal into another form, with space group P1 and 12.17 Å³ per atom, which is 5 meV per atom lower."]}, "run_times": {"this_property": ["The learned potential PET-OMat, screening of polarisation-switching paths (32 atoms, 5 paths): 1.7 min on 4 vCPUs (AMD EPYC).", "r²SCAN+U relaxation, 4 runs (32 atoms, spin-polarised): from 84 s (120 k-points, 2 steps) to 7.2 min (54 k-points, 29 steps) on 16 vCPUs (AMD EPYC), summing to 17 min.", "r²SCAN+U relaxation, 3 runs (32 atoms, spin-polarised): from 81 s (60 k-points, 2 steps) to 58 min (108 k-points, 36 steps) on 16 vCPUs (AMD EPYC), summing to 82 min.", "r²SCAN+U single point (32 atoms, 108 k-points, spin-polarised): 2.1 min on 16 vCPUs (AMD EPYC).", "r²SCAN+U single point, 2 runs (32 atoms, spin-polarised): 2.3 min (224 k-points) and 2.4 min (260 k-points) on 16 vCPUs (AMD EPYC).", "r²SCAN+U relaxation, unconverged (32 atoms, 54 k-points, spin-polarised, 30 steps): 18 min on 16 vCPUs (AMD EPYC).", "r²SCAN+U single point with band energies, 2 runs (32 atoms, 108 k-points, spin-polarised): 2.3 min (bands at 30 k-points) and 5.3 min (bands at 102 k-points) on 16 vCPUs.", "Together these used 35 vCPU-hours."]}}